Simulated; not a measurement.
{"formula": "BaSrZnO3", "space_group": "Cmcm", "property": "band gap under pressure", "method": {"name": "r²SCAN, from cells of slightly less and more volume with the shape and atoms relaxed, at 0 K", "program": "dft", "known_error": "In our tests of r²SCAN on nine mostly stiff crystals without moments, the gap's dE/d ln V was on average 1.0 eV from the measured one and its dE/dP 7 meV per GPa, though a soft crystal's error per GPa can be many times that."}, "notes": ["The remaining notes are on the crystal's structure and ground state.", "The gap in r²SCAN is typically 20 to 30% too narrow, by our tests."], "caution": "Some of these results are doubtful; see the notes after them.", "structure": {"cell": {"a": 3.561, "b": 11.847, "c": 10.128}, "sites": [["Ba", "4c", 0, 0.242, 0.25], ["Sr", "4a", 0, 0, 0], ["Zn", "4c", 0, 0.517, 0.25], ["O", "4c", 0, 0.9285, 0.25], ["O", "8f", 0, 0.3805, 0.6009]], "relaxed_in": "r²SCAN", "starting_structure": "a calculated one from the Alexandria database"}, "values": {"gap_slope_with_pressure_meV_per_GPa": 88.4, "gap_slope_with_log_volume_eV": -4.0, "least_direct_gap_slope_with_log_volume_eV": -4.0, "hydrostatic_bulk_modulus_GPa": 45.3}, "ground_state": {"method": "r²SCAN", "program": "dft", "energy_above_hull_meV_per_atom": 88, "band_gap_eV": 2.81, "magnetic_order": "none"}, "notes_on_the_results": {"notes": ["With 2% less and more volume (steps of 0.02 in ln V), and the shape and atoms relaxed, the pressure changes by +0.96 and −0.85 GPa, which is a bulk modulus of 45.3 GPa. Each 1% of volume changes a by 0.04%, b by 0.27% and c by 0.70%.", "The r²SCAN gap changes by +80 meV when squeezed and by −80 meV when stretched, so dE/d ln V is −4.00 eV and dE/dP is 88.4 meV per GPa.", "The gap stays direct, so the least direct gap has nearly the same slope.", "In this method a strain lowers the structure's energy, so it is mechanically unstable, and these results are for it with its symmetry kept."]}, "run_times": {"this_property": ["r²SCAN relaxation in a fixed cell, 6 runs (12 atoms, 192 k-points): from 13 s (2 steps) to 20 s (5 steps) on 16 vCPUs (Intel Xeon), summing to 98 s.", "r²SCAN single point with band energies, 3 runs (12 atoms, 81 k-points, bands at 28 k-points): 12 to 18 s each on 4 vCPUs (Intel Xeon), summing to 46 s.", "Together these used 29 vCPU-minutes."]}}